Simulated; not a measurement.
{"formula": "Mg3Ga2Al", "space_group": "Ibam", "property": "optical response and colour of a metal", "method": {"name": "r²SCAN", "program": "dft", "known_error": "In our tests on 21 metals, its reflectance near 633 nm missed the measured one by 4 percentage points in the median, but by 19 to 28 in copper, TiN and AuAl₂, and in an earlier test by 38 in VN."}, "notes": ["The spectrum is that of independent particles, without local fields or spin–orbit coupling. The free electrons' damping isn't calculated, but taken as 0.1 eV. The transitions between bands are smeared by 0.1 eV, and their lifetimes, which would smooth peaks and dips, are left out.", "A reflectance is a flat surface's at normal incidence, and the colour is that of its mirror reflection in daylight. They and ε are means over polarisations. The film is free-standing and has that mean ε, and the sunlight is AM1.5G. The sphere is far smaller than the wavelength, and a value for a range is a mean over photon energy.", "The lowest plasmon is taken as the first energy at which ε₁ rises through zero with an ε₂ under 2, or under 5 if that zero is sharp. The strongest peak of energy loss can lie far higher. Over 8 eV ε₁ often grazes zero, so the plasmon can be many eV wide, and another zero could have counted. Its energy hasn't been tested against measurement."], "values": {"unscreened_plasma_energy_of_free_electrons_eV": 5.5, "least_unscreened_plasma_energy_over_polarisations_eV": 3.93, "polarisation_of_plasmon_and_onset": "along c", "lowest_plasmon_eV": 13.1, "interband_onset_eV": null, "reflectance_percent": {"450 nm": 77, "550 nm": 74, "633 nm": 71, "650 nm": 70}, "permittivity_at_633_nm": {"ε1": -6.2, "ε2": 59}, "interband_ε2": {"0.5 eV": 49, "0.75 eV": 37, "1 eV": 25, "1.25 eV": 24, "1.5 eV": 31, "2 eV": 56, "3 eV": 14, "5 eV": 2.7}, "plasmonic_quality_−ε1/ε2_at_633_nm": 0.1, "colour_CIELAB": {"L*": 89, "a*": -1, "b*": -2, "C*": 2}, "sunlight_absorbed_by_an_opaque_piece_percent": 31, "daylight_through_a_10_nm_film_percent": 8, "width_of_hyperbolic_range_eV": 0.0, "absorption_of_a_small_sphere_in_water_um2_per_um3": {"400 to 700 nm": 6.6, "700 to 1350 nm": 3.6}, "mean_interband_ε2_from_800_to_2500_nm": 31}, "structure": {"cell": {"a": 5.768, "b": 13.991, "c": 5.833}, "sites": [["Mg", "4a", 0, 0, 0.25], ["Mg", "8j", 0.2445, 0.1765, 0], ["Ga", "8j", 0.2355, 0.372, 0], ["Al", "4b", 0.5, 0, 0.25]], "relaxed_in": "r²SCAN", "starting_structure": "a calculated one from the Alexandria database"}, "ground_state": {"method": "r²SCAN", "program": "dft", "energy_above_hull_meV_per_atom": 25, "magnetic_order": "none"}, "notes_on_the_results": {"notes": ["The free electrons' plasma energy is 5.50 eV (5.9 along a, 3.9 along b and 6.3 along c). The plasmon is given for light polarised along c, where the crystal conducts best. That polarisation's ε₁ first rises through zero at 1.35 eV, but with an ε₂ of 25 that is too damped to count as a plasmon. The lowest zero that is sharp, or has little loss, is the plasmon at 13.10 eV.", "Up to 8 eV, the mean ε₂ of the transitions between bands has a local peak of 59 at 1.9 eV. For light polarised along c, the ε₂ of the transitions between bands is already over 1 at 0.3 eV, the lowest energy that is looked at, so no onset is given. A clear window, in which it stays under 1 just above the plasmon, is looked for only where the plasmon lies under 5 eV.", "At 633 nm, by axis, ε is −7.5 + 47i along a, 4.1 + 75i along b and −15 + 55i along c. Depending on the polarisation, it reflects 69% along a, 72% along b and 73% along c, a contrast of 4 points.", "Between 0.5 and 5 eV, a small sphere of it in water absorbs with its most prominent peak at 1.31 eV, where its cross-section for each volume is 4.5 μm² per μm³ and ε is −2.7 + 24i for the polarisation that absorbs most. By 5 eV that cross-section has risen further, to 81. The sphere's plasmon needs ε₁ near −3.5 and a small ε₂.", "From 0.71 eV to 1.35 eV, ε₁ is negative for one polarisation and positive for another, and that is the widest of several such stretches. But to count as hyperbolic it has to be larger in size than ε₂ in both, and no such range is 0.05 eV wide. Within that stretch it comes nearest at 1.14 eV, where ε is −9.6 + 30i along a, 20 + 28i along b and −17 + 24i along c."]}, "run_times": {"this_property": ["r²SCAN single point with independent-particle optics (12 atoms, 256 k-points, 129 bands, k·p interpolation between the k-points): 2.8 min on 4 vCPUs (AMD EPYC)."]}}